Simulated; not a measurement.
{"formula": "LaCrSbO6", "space_group": "Cc", "property": "electric field gradients and quadrupole couplings", "method": {"name": "r²SCAN+U (U = 1 eV on Cr)", "program": "dft", "known_error": "In our tests on 74 crystals, none a known magnet or with a U, 83 quadrupole couplings lay typically 10% from the measured ones, but small ones can be far off, and in four salts with nearly degenerate d orbitals Fe's Mössbauer splittings were mostly 1.6 to 3 times too large."}, "notes": ["The gradients are for atoms at rest. Vzz is the tensor's principal value of largest size. A coupling is the size of eQVzz/h, for the isotope's tabulated quadrupole moment Q (Stone, IAEA, INDC(NDS)-0833, 2021). A site's number counts its element's sites in the structure's order.", "Spin–orbit coupling is left out, which can move the gradients at and beside Sb. In our tests it moved some heavy elements' by next to nothing, and Bi's in Bi₂Se₃ by over half.", "The gradients are those of the magnetic state, whose order, uneven filling of the orbitals or slight distortion can give a site a gradient or an asymmetry that the structure's symmetry forbids. Where it makes a site's atoms differ, the largest is given. An NQR line leaves out the hyperfine field of that order, which would split it.", "The remaining notes are on the crystal's structure and ground state.", "In our tests on oxides, the gap in r²SCAN with a U missed measured ones by 0.5 eV on average, and was about as often too wide as too narrow.", "r²SCAN+U can choose the wrong magnetic order, or give one to a crystal that really has none.", "With a U, an order of the d orbitals can distort a crystal far more than it really does."], "caution": "Some of these results are doubtful; see the notes after them.", "values": {"sites": {"La": {"Vzz_1e21_V_per_m2": -8.94, "asymmetry": 0.51, "isotope": "139La", "quadrupole_coupling_size_MHz": 44.5, "highest_NQR_line_MHz": 9.29}, "Cr": {"Vzz_1e21_V_per_m2": -8.74, "asymmetry": 0.09, "isotope": "53Cr", "quadrupole_coupling_size_MHz": 31.7, "highest_NQR_line_MHz": 15.9}, "Sb": {"Vzz_1e21_V_per_m2": 8.3, "asymmetry": 0.33, "Vzz_axis": "at 81° to its shortest bond (to O)", "isotope": "121Sb", "quadrupole_coupling_size_MHz": 109, "highest_NQR_line_MHz": 32.1}, "O1": {"Vzz_1e21_V_per_m2": -6.52, "asymmetry": 0.95, "isotope": "17O", "quadrupole_coupling_size_MHz": 4.04, "highest_NQR_line_MHz": 1.08}, "O2": {"Vzz_1e21_V_per_m2": -6.71, "asymmetry": 0.96, "isotope": "17O", "quadrupole_coupling_size_MHz": 4.15, "highest_NQR_line_MHz": 1.11}, "O3": {"Vzz_1e21_V_per_m2": 4.03, "asymmetry": 0.73, "isotope": "17O", "quadrupole_coupling_size_MHz": 2.5, "highest_NQR_line_MHz": 0.69}, "O4": {"Vzz_1e21_V_per_m2": -6.58, "asymmetry": 0.92, "isotope": "17O", "quadrupole_coupling_size_MHz": 4.07, "highest_NQR_line_MHz": 1.09}, "O5": {"Vzz_1e21_V_per_m2": -6.69, "asymmetry": 0.92, "isotope": "17O", "quadrupole_coupling_size_MHz": 4.14, "highest_NQR_line_MHz": 1.11}, "O6": {"Vzz_1e21_V_per_m2": 4.21, "asymmetry": 0.66, "isotope": "17O", "quadrupole_coupling_size_MHz": 2.61, "highest_NQR_line_MHz": 0.73}}}, "structure": {"cell": {"a": 5.131, "b": 8.992, "c": 10.411, "beta": 90.74}, "sites": [["La", "4a", 0, 0.0049, 0], ["Cr", "4a", 0.0004, 0.3355, 0.2501], ["Sb", "4a", 0.0109, 0.3356, 0.75], ["O", "4a", 0.1355, 0.4978, 0.1439], ["O", "4a", 0.1896, 0.1875, 0.1474], ["O", "4a", 0.2118, 0.1878, 0.6447], ["O", "4a", 0.322, 0.3127, 0.3525], ["O", "4a", 0.3288, 0.3145, 0.8561], ["O", "4a", 0.3933, 0.0109, 0.8548]], "relaxed_in": "r²SCAN+U (U = 1 eV on Cr)", "starting_structure": "a calculated one from the Alexandria database"}, "ground_state": {"method": "r²SCAN+U", "program": "dft", "energy_above_hull_meV_per_atom": 22, "magnetic_order": "antiferromagnetic"}, "notes_on_the_results": {"notes": ["By Löwdin's projections, Sb's p orbital along the axis of Vzz holds 0.59 electrons, and the two across it 0.59 each on average. These counts move charge from anions to cations, so they compare only between sites with like neighbours, and to about 0.03 electron. In our tests an imbalance of under 0.2 electron followed the gradient poorly.", "Where the asymmetry is near 1, Vzz's sign and axis say little.", "The remaining notes are on the crystal's structure and ground state.", "The crystal's relaxation began in space group P-31c with 18 atoms in the primitive cell, and didn't keep that symmetry.", "Learned potentials relaxed some other structures of this formula and put them higher, and DFT didn't calculate them, so one may still be lower.", "The electrons with a U may settle in several states, and this is the lowest that a search found in this cell."]}, "run_times": {"this_property": ["r²SCAN+U single point with electric field gradients (36 atoms, 90 k-points, spin-polarised): 67 s on 16 vCPUs (AMD EPYC).", "r²SCAN+U single point (36 atoms, 90 k-points, spin-polarised): 91 s on 16 vCPUs (AMD EPYC).", "Together these used 42 vCPU-minutes."]}}